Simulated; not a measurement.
{"formula": "Ti4Au2In5", "space_group": "P2/m", "property": "orbital make-up of the electronic states", "method": {"name": "r²SCAN, with Löwdin's projections of the states", "program": "our DFT code", "known_error": "In our tests on 61 crystals, our DFT code and VASP agreed within 0.05 eV on a centre and 1 point on a share nine times in ten, but another choice of orbitals often changes a share by 10 to 60% of itself, and typically moves a centre by 0.1 eV, or by 0.3 for an early metal's d and 0.7 for a metal's p."}, "notes": ["Our DFT code projects the states on free atoms' orbitals, made orthogonal by Löwdin's method, and our own script averages over energy, so counts and shares are approximate.", "The values leave out spin–orbit coupling.", "The remaining notes are on the crystal's structure and ground state.", "r²SCAN can give a metal moments that are too large, or that the real one lacks, and can choose the wrong order."], "structure": {"cell": {"a": 7.48, "b": 3.062, "c": 9.424, "beta": 94.37}, "sites": [["Ti", "2m", 0.2574, 0, 0.5673], ["Ti", "2m", 0.3101, 0, 0.1246], ["Au", "2n", 0.4244, 0.5, 0.362], ["In", "1b", 0, 0.5, 0], ["In", "2n", 0.044, 0.5, 0.3233], ["In", "2n", 0.338, 0.5, 0.8536]], "relaxed_in": "r²SCAN", "starting_structure": "a calculated one from the Alexandria database"}, "values": {"filled_shells": null, "shares_at_the_fermi_level_percent": null}, "ground_state": {"method": "r²SCAN", "program": "our DFT code", "energy_above_hull_meV_per_atom": 46, "magnetic_order": "antiferromagnetic"}, "notes_on_the_results": {"notes": ["A run for this analysis departs from the ground state's: a moment differs by 0.80 μB. So one of the two isn't converged, or they are in different states. For that reason its figures, which follow, don't count as the crystal's values. Filled states per atom, of the shells that this analysis covers, with their centre, and in brackets their mean energies around the 10% and the 90% mark: Ti 3d, 2.9 electrons at −1.46 eV (−4.98 to −0.20); Au 5d, 9.5 electrons at −5.43 eV (−6.57 to −3.89); In 5s, 1.1 electrons at −5.96 eV (−8.84 to −2.38); In 5p, 2.3 electrons at −3.18 eV (−7.36 to −0.78). Energies are from the Fermi level, and states are counted down to −12 eV, or −17 for Ti 3d, In 5s and In 5p. A shell may have gaps between its marks, and a little weight in a distant band can pull either one far out.", "A run for this analysis departs from the ground state's: a moment differs by 0.80 μB. So one of the two isn't converged, or they are in different states. For that reason its figures, which follow, don't count as the crystal's values. States at the Fermi level, per eV and per atom of each element: Ti 3d 0.901, Au 5d 0.085, In 5s 0.021 and In 5p 0.130. So the states there are 75% Ti 3d, 4% Au 5d, 2% In 5s, 13% In 5p and 6% in other orbitals. All the states, of both spins, per eV and atom: 0.440 at the Fermi level. Below it they average 0.693 over 0.3 eV and 0.704 over 1.5 eV, and above it 0.463 and 1.008. Within 1.5 eV of the Fermi level, and averaged over about 0.1 eV, that density is highest (1.44) at the upper end of that range. It is lowest (0.43) at +0.15 eV."]}, "run_times": {"this_property": ["Our DFT code, r²SCAN single point with density of states, 2 runs (22 atoms, 756-point k-mesh for the density of states, spin-polarised): 7.7 min (144 k-points) and 9.7 min (425 k-points) on 16 vCPUs."]}}